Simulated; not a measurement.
{"formula": "MgHg2S3", "space_group": "Cmc2_1", "property": "point defect", "of": {"defect": "Hg on Mg's site"}, "method": {"name": "DD-RSH-CAM supercell at one k-point, with the atoms held where r²SCAN+rVV10 left them after a search in PBEsol, and corrected for its size", "program": "VASP 6.6.1, with our DFT code for the band gap and the permittivities, and pydefect 0.10.1 for the correction"}, "notes": ["Charges from +4 to −2 were calculated, in a supercell of 48 atoms whose images lie 9.8 Å apart. There, at one mean-value k-point, away from Γ, VASP relaxed 23 defect structures with PBEsol, and then, with r²SCAN+rVV10, the best at each charge that the defect held. A relaxation stops, often at its first step in the second functional, once it is predicted to gain under 4 meV more in the first or 8 meV in the second, and that gain is counted. One that runs out of steps may have up to 50 meV left. The size correction (after Kumagai and Oba) uses a static permittivity of 12.3 to 14.3 by axis.", "An electron that might trap itself beside it wasn't sought. Only the nearest neighbours are listed, so longer bonds may be left out.", "The remaining notes are on the crystal's structure and ground state.", "Without spin–orbit coupling, a narrow gap in r²SCAN+rVV10 of a compound of Sb, Te, Hg or Tl can be too wide as well as too narrow."], "caution": "Some of these results are doubtful; see the notes after them.", "structure": {"cell": {"a": 12.297, "b": 7.113, "c": 6.719}, "sites": [["Mg", "4a", 0, 0.1656, 0], ["Hg", "8b", 0.1652, 0.3282, 0.4989], ["S", "4a", 0, 0.1514, 0.3625], ["S", "8b", 0.1608, 0.3306, 0.8799]], "relaxed_in": "r²SCAN+rVV10", "starting_structure": "a calculated one from the Alexandria database"}, "values": {"host_band_gap_eV": 2.21, "stable_charges": [3, 0], "further_charges_may_be_stable": true, "transition_levels": [{"charges": "+3/0", "above_valence_band_eV": 0.14, "below_conduction_band_eV": 2.06}]}, "ground_state": {"method": "r²SCAN+rVV10", "program": "our DFT code", "energy_above_hull_meV_per_atom": 53, "magnetic_order": "none"}, "notes_on_the_results": {"notes": ["VASP then ran DD-RSH-CAM on three of the defect's structures and on the perfect cell, with the atoms held. Those are the states that were stable in r²SCAN or might become so, and the hybrid hasn't tested any other charge. The valence-band top is the perfect cell's highest level, moved by r²SCAN's step from its k-point to the true top, and the gap of 2.2 eV is DD-RSH-CAM's by our DFT code. These values leave out spin–orbit coupling, which narrows the ground state's gap by 0.03 eV. DD-RSH-CAM's share of exact exchange falls from 100% at short range to 16% at long range, which is the inverse of the crystal's electronic permittivity, and is half way between at 0.4 Å.", "As the Fermi level rises through the gap, the defect's charge goes from +3 to 0. (+3/0) lies 0.14 eV above the valence-band top and 2.06 eV below the conduction-band bottom. It takes more than one electron at once, and there the charge +2 lies 0.11 eV higher and +1 lies at most 0.14 eV higher (which is what a free hole adds to the charge of 0), so the size of any negative U isn't known. No negative state was found to be stable in the gap.", "Counting from the valence-band top, the study from r²SCAN+rVV10's energies, in HSE06's gap of 1.8 eV, has no level in the gap.", "At a charge of 0, it has 4 S at 2.55 Å, where Mg had 4 S at 2.44 Å. At a charge of +3, with one unpaired electron and 86% of the atoms' spin on two S, it has 2 S at 2.36 Å, where Mg had 4 S at 2.44 Å (of which 2 S are now 2.92 to 3.01 Å away), and lies 1.2 Å off the site, and one S atom has moved 1.2 Å off its site, and two S have formed a bond of 2.00 Å.", "At a charge of +3, DD-RSH-CAM leaves a force of 0.7 eV/Å, net of any in the perfect cell, on an atom, so that state might gain up to some tenths of an eV by relaxing.", "That near the valence-band top, and at so high a charge, (+3/0) may not lie in the gap at all, given the error of the correction for the cell's size."], "on_the_method": {"known_error": "This sort of defect wasn't checked systematically, but donors' levels deeper than 0.1 eV were 0.4 eV from measured ones on average, and anion vacancies' 0.2 eV."}}, "run_times": {"this_property": ["Our DFT code, r²SCAN DFPT permittivity and Born charges with their ground state (12 atoms, 96 k-points, 384-point k-mesh for the density and further k-points of its own for the field's response): 2.3 min on 16 vCPUs (AMD EPYC).", "Our DFT code, RPA@r²SCAN dielectric matrix at one q-point with its ground state (12 atoms, 4 k-points, 1,226 empty bands, 150 eV screening cutoff): 59 s on 16 vCPUs (Intel Xeon).", "Our DFT code, DD-RSH-CAM single point (12 atoms, 64 k-points): 3.8 min on 16 vCPUs (AMD EPYC).", "Our DFT code, r²SCAN single point, 2 runs (12 atoms): 12 s (36 k-points) and 14 s (128 k-points) on 4 vCPUs (AMD EPYC).", "Our DFT code, r²SCAN single point with band energies, 2 runs (12 atoms, 36 k-points): 11 s (bands at 4 k-points) and 29 s (bands at 57 k-points) on 4 vCPUs (AMD EPYC).", "Our DFT code, HSE06 single point (12 atoms, 64 k-points): 79 s on 16 vCPUs (AMD EPYC).", "Our DFT code, r²SCAN single point with band energies (12 atoms, 64 k-points, bands at 4 k-points): 18 s on 4 vCPUs (AMD EPYC).", "Our DFT code, r²SCAN DFPT Γ-point phonons, permittivity and Born charges with their ground state (12 atoms, 96 k-points, 288-point k-mesh for the density and further k-points of its own for the field's response): 2.7 min on 16 vCPUs (AMD EPYC).", "pydefect, finite-size charge corrections, 24 runs: 2 to 3 s each on 4 vCPUs, summing to 55 s.", "Its runs, timed or not, include those on the perfect crystal, and the semilocal search for the defect's structures."]}}